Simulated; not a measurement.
{"formula": "C12H9CoO4", "space_group": "C2/c", "property": "orbital make-up of the electronic states", "method": {"name": "r²SCAN+rVV10, with Löwdin's projections of the states", "program": "our DFT code", "known_error": "In our tests on 61 crystals, our DFT code and VASP agreed within 0.05 eV on a centre and 1 point on a share nine times in ten, but another choice of orbitals often changes a share by 10 to 60% of itself, and typically moves a centre by 0.1 eV, or by 0.3 for an early metal's d and 0.7 for a metal's p."}, "notes": ["Our DFT code projects the states on free atoms' orbitals, made orthogonal by Löwdin's method, and our own script averages over energy, so counts and shares are approximate.", "A shell's centre is the mean energy of the middle 80% of its filled states, over all its element's atoms, and its marks are the means around their 10% and 90% points. Its count includes its share of the bonds, so a formally empty shell has one too.", "What a shell has below the lowest energy that is counted, as in the 2s bands of N, O and F, is left out, so its count can be short.", "Energies are from the valence-band top, and states are counted down to −12 eV. A shell may have gaps between its marks, so its centre is a mean and needn't be a level. Weight in a distant band can pull a mark far out, and the centre too.", "The shares of the highest filled and the lowest empty state are means over any states that are degenerate with them. Those within 0.3 eV can differ, since a flatter band nearby can outweigh that state.", "The rest of the states lies in shells that aren't named, such as most elements' outer s, or in no orbital, as between the atoms. Most metals' empty p shells aren't projected on, so their neighbours' counts and shares take in part of that weight.", "The remaining notes are on the crystal's structure and ground state.", "The gap in r²SCAN+rVV10 is typically 20 to 30% too narrow, by our tests."], "structure": {"cell": {"a": 7.208, "b": 10.742, "c": 12.162, "beta": 94.15}, "sites": [["Co", "4c", 0.25, 0.25, 0], ["H", "4e", 0, 0.0463, 0.25], ["H", "8f", 0.0409, 0.2791, 0.3657], ["H", "8f", 0.1159, 0.2298, 0.5844], ["H", "8f", 0.1297, 0.3586, 0.8042], ["H", "8f", 0.1546, 0.0084, 0.0529], ["C", "8f", 0.0152, 0.2953, 0.5482], ["C", "8f", 0.025, 0.3203, 0.0662], ["C", "8f", 0.1129, 0.365, 0.8915], ["C", "8f", 0.1771, 0.4064, 0.0763], ["C", "8f", 0.22, 0.0547, 0.8181], ["C", "8f", 0.2299, 0.4345, 0.9679], ["O", "8f", 0.116, 0.0424, 0.3269], ["O", "8f", 0.2372, 0.1154, 0.7336]], "relaxed_in": "r²SCAN+rVV10", "starting_structure": "a measured one from the Crystallography Open Database"}, "values": {"filled_shells": {"Co 3d": {"electrons_per_atom": 7.5, "centre_eV": -1.01, "lower_mark_eV": -3.7, "upper_mark_eV": -0.4}, "H 1s": {"electrons_per_atom": 0.6, "centre_eV": -6.1, "lower_mark_eV": -9.0, "upper_mark_eV": -3.6}, "C 2p": {"electrons_per_atom": 2.6, "centre_eV": -4.68, "lower_mark_eV": -8.7, "upper_mark_eV": -1.2}, "O 2p": {"electrons_per_atom": 4.7, "centre_eV": -2.68, "lower_mark_eV": -6.7, "upper_mark_eV": -0.2}}, "shares_within_0.3_eV_of_the_valence_band_top_percent": {"O 2p": 81, "C 2p": 11, "Co 3d": 5, "the rest": 3}, "shares_within_0.3_eV_of_the_conduction_band_bottom_percent": {"C 2p": 48, "Co 3d": 45, "O 2p": 5, "the rest": 2}, "shares_of_the_highest_filled_state_percent": {"O 2p": 79, "C 2p": 19, "the rest": 2}, "shares_of_the_lowest_empty_state_percent": {"Co 3d": 46, "C 2p": 45, "O 2p": 7, "the rest": 3}}, "ground_state": {"method": "r²SCAN+rVV10", "program": "our DFT code", "energy_above_hull_meV_per_atom": 222, "magnetic_order": "none"}, "notes_on_the_results": {"notes": ["The remaining notes are on the crystal's structure and ground state.", "Its volume ends 6% smaller than in the measured structure from which it began. The calculation leaves out thermal and zero-point expansion."]}, "run_times": {"this_property": ["Our DFT code, r²SCAN+rVV10 single point with density of states (52 atoms, 75 k-points, 500-point k-mesh for the density of states): 93 s on 16 vCPUs (AMD EPYC)."]}}